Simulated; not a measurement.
{"formula": "Ca2Pt3O8", "space_group": "C2/m", "property": "lattice thermal conductivity", "of": {"temperature_K": 600}, "method": {"name": "the phonons' Boltzmann equation with three-phonon, four-phonon and isotope scattering, and wave-like tunnelling between branches, on forces from r²SCAN", "program": "The DFT code, phono3py 4.13 and FourPhonon 1.3, with our own scripts for the force constants", "known_error": "In our test of r²SCAN near 300 K on 44 crystals that are bonded in three dimensions, it lay typically 13% above single crystals' measured values and 50% above polycrystals', and one in ten was off by a factor of 2."}, "notes": ["The crystal is taken as perfectly ordered, and any mixing of its elements on one kind of site, as in a solid solution, would usually lower the conductivity, and greatly if their masses differ widely.", "The conductivity is a mean over directions, for the perfect lattice as it is at 0 K, whether or not that survives to this temperature.", "The force constants were fitted to the forces in 108 randomly displaced supercells, with Born charges found by perturbation theory with r²SCAN.", "The strongest bonds set the cubic forces' share, which says little of a loosely held atom.", "The carriers' medians are weighted by the heat that each mode carries, and that of the free path needn't be the product of the other two. These medians follow whichever modes still carry the heat, so more scattering can raise them.", "The carriers' speed along a direction is only its part that way, and the figures that name no direction are of the mean.", "Branches are counted from the lowest at each wavevector.", "The phonons' mesh has 630 wavevectors, and a listed mode's share of the heat is that of all its equivalent wavevectors together. The modes nearest Γ also stand for the longer waves that the mesh misses, so their shares, and those of the lowest frequencies, depend on the mesh.", "Tunnelling between branches is in the conductivity, and is left out of the shares of the heat and of the medians.", "An element's sites are numbered in the order in which the structure lists them.", "Wavevectors q are in the reciprocal axes of the conventional cell.", "The values leave out spin–orbit coupling.", "The remaining notes are on the crystal's structure and ground state.", "In our tests on compounds of Rh, Ir, Pd, Pt or Au with oxygen or a halogen, the gap in r²SCAN was typically 30 to 50% narrower than HSE06's, which may itself be too wide."], "values": {"conductivity_W_per_m_K": 8.2, "conductivity_by_axis_W_per_m_K": {"a": 5.2, "b": 10, "c": 10}, "principal_conductivities_W_per_m_K": [4.4, 10, 10], "isotopically_pure_conductivity_W_per_m_K": 8.3, "conductivity_in_100_nm_grains_W_per_m_K": 5.5, "conductivity_by_axis_within_one_100_nm_grain_W_per_m_K": {"a": 3.4, "b": 6.7, "c": 7.1}, "frequency_below_which_heat_is_carried_in_100_nm_grains_cm-1": {"50%": 84, "90%": 198}, "percent_of_heat_by_the_lowest_three_branches_in_100_nm_grains": 61, "lattice_thermal_diffusivity_mm2_per_s": 2.8, "isochoric_heat_capacity_MJ_per_m3_K": 2.92, "heat_carriers": {"median_free_path_nm": 33, "median_speed_km_per_s": 2.6, "median_lifetime_ps": 11, "percent_of_heat_capacity_that_carries_half_the_heat": 1.3}, "heat_carriers_along_the_best_direction": {"median_speed_km_per_s": 2.1, "median_lifetime_ps": 9.1, "percent_of_heat_capacity_that_carries_half_the_heat": 1.0}, "heat_carriers_along_the_worst_direction": {"median_speed_km_per_s": 1.7, "median_lifetime_ps": 18, "percent_of_heat_capacity_that_carries_half_the_heat": 0.39}, "frequency_below_which_heat_is_carried_cm-1": {"50%": 63, "90%": 162}, "percent_of_heat_by_frequency_cm-1": {"0 to 25": 10, "25 to 50": 29, "50 to 75": 19, "75 to 100": 13, "100 to 125": 9, "125 to 150": 9, "150 to 175": 4, "175 to 200": 2, "200 to 225": 2, "over 225": 5}, "percent_of_heat_by_branch": {"1": 18, "2": 30, "3": 25, "4": 6, "5": 6, "6": 5, "7 to 39": 11}, "modes_that_carry_the_most_heat": [{"branch": 3, "at": "q = (0, 1/7, 0)", "equivalent_wavevectors": 2, "frequency_cm-1": 43, "speed_km_per_s": 5.5, "lifetime_ps": 45, "percent_of_heat": 2.8}, {"branch": 2, "at": "q = (0, 1/7, 0)", "equivalent_wavevectors": 2, "frequency_cm-1": 20, "speed_km_per_s": 2.6, "lifetime_ps": 160, "percent_of_heat": 2.2}, {"branch": 3, "at": "q = (0, 1/7, 1/9)", "equivalent_wavevectors": 4, "frequency_cm-1": 56, "speed_km_per_s": 5.2, "lifetime_ps": 23, "percent_of_heat": 1.9}, {"branch": 2, "at": "q = (1/5, 1/7, 0)", "equivalent_wavevectors": 4, "frequency_cm-1": 27, "speed_km_per_s": 2.8, "lifetime_ps": 75, "percent_of_heat": 1.9}, {"branch": 1, "at": "q = (0, 0, 1/9)", "equivalent_wavevectors": 2, "frequency_cm-1": 19, "speed_km_per_s": 2.6, "lifetime_ps": 160, "percent_of_heat": 1.9}, {"branch": 3, "at": "q = (1/5, 1/7, −1/9)", "equivalent_wavevectors": 4, "frequency_cm-1": 56, "speed_km_per_s": 5.0, "lifetime_ps": 22, "percent_of_heat": 1.6}, {"branch": 3, "at": "q = (1/5, 0, 0)", "equivalent_wavevectors": 2, "frequency_cm-1": 30, "speed_km_per_s": 4.5, "lifetime_ps": 51, "percent_of_heat": 1.6}, {"branch": 3, "at": "q = (1/5, 1/7, 0)", "equivalent_wavevectors": 4, "frequency_cm-1": 48, "speed_km_per_s": 4.9, "lifetime_ps": 21, "percent_of_heat": 1.6}], "heat_capacity_weighted_anharmonic_linewidth_percent_of_frequency": 1.6, "cubic_forces_at_classical_thermal_displacements_percent_of_harmonic": 19, "four_phonon_percent_of_heat_carrying_phonons_scattering": 7, "tunnelling_percent_of_conductivity": 4}, "structure": {"cell": {"a": 11.018, "b": 6.231, "c": 5.289, "beta": 110.29}, "sites": [["Ca", "4i", 0.2812, 0, 0.8451], ["Pt", "2a", 0, 0, 0], ["Pt", "4h", 0, 0.2537, 0.5], ["O", "4i", 0.097, 0, 0.4056], ["O", "4i", 0.3989, 0, 0.5644], ["O", "8j", 0.1083, 0.223, 0.8951]], "relaxed_in": "r²SCAN", "starting_structure": "a calculated one from the Alexandria database"}, "ground_state": {"method": "r²SCAN", "program": "dft", "energy_above_hull_meV_per_atom": 19, "magnetic_order": "none"}, "notes_on_the_results": {"notes": ["The direction of the lowest principal value lies 1° from the normal to b and c.", "The conductivity would be 8% higher without four-phonon scattering, and 1% lower in the relaxation-time approximation.", "Our own correction for the longest sound waves, which phono3py's mesh samples poorly, gives 12% of the conductivity.", "The grains' walls are taken to scatter every phonon. The conductivity in grains includes 0.30 W/(m K) of tunnelling, which was calculated again with the walls' scattering added to the modes' widths. The values by axis within one grain include tunnelling.", "Tunnelling isn't calculated again for the mean values without four-phonon scattering and with one isotope of each element, but is held at 0.30 W/(m K).", "By the fitted force constants, the lowest optical mode at Γ is 133 cm⁻¹, with 71% of its kinetic energy on Pt (46% on Pt1 and 25% on Pt2) and 26% on O (19% on O2); and the lowest mode of the waves that double the cell, at the zone-boundary point q = (1, 0, 0), is 47 cm⁻¹, moving the atoms mostly along c, with 81% of its kinetic energy on Pt (55% on Pt2 and 26% on Pt1) and 17% on O. A mode can be low because its atoms are heavy, so these shares needn't show which atom is held most loosely.", "A separate calculation of its harmonic spectrum, by frozen waves, found no imaginary mode at its own wavevectors.", "The remaining notes are on the crystal's structure and ground state.", "The crystal lies 19 meV per atom above another structure of this formula, a measured one (COD 1541069) in space group R-3m."]}, "run_times": {"this_property": ["Drawing of randomly displaced supercells: 2 s on 4 vCPUs (AMD EPYC).", "r²SCAN single point, 100 runs: from 5 s (52 atoms, 2×2×2 k-mesh) to 52 s (65 atoms, 3×3×3 k-mesh) on 16 vCPUs, summing to 21 min.", "r²SCAN single point, 12 runs (39 atoms): from 19 s (9 k-points) to 27 s (12 k-points) on 4 vCPUs (Intel Xeon), summing to 4.8 min.", "r²SCAN DFPT permittivity and Born charges with their ground state (13 atoms, 100 k-points, further k-points of its own for the field's response): 15 s on 16 vCPUs (Intel Xeon).", "phono3py and FourPhonon, phonon Boltzmann transport with three-phonon scattering and randomly sampled four-phonon processes, after a fit of force constants to given forces (13 atoms, 630 three-phonon q-points): 4.5 min on 16 vCPUs (AMD EPYC).", "Together these used 7.3 vCPU-hours."]}}